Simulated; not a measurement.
{"formula": "BaAg2SiSe3S", "space_group": "P1", "property": "large polarons", "method": {"name": "r²SCAN+rVV10, by Fröhlich's model and Feynman's solution of it, from the band masses, the Born charges and the vibrations at Γ, with the response to a field in r²SCAN", "program": "dft", "known_error": "In our tests on six simple semiconductors and halides, the electrons' coupling lay within 20% of the value that follows from measurements in five (listed by Devreese, arXiv:cond-mat/0004497) and was half of it in CuCl (whose measured phonon we took from memory), and holes, edges of d or f bands and compounds of Pb, Bi or Po weren't tested."}, "notes": ["Spin–orbit coupling is left out. Where an edge is made of the levels of Se, other than s levels, it can change that carrier's mass severalfold, and the other values change with the mass.", "Masses are in electron masses, at the polar phonons' energy from each band edge, and α is the Fröhlich coupling. The model leaves out short-range forces, which can trap a carrier whatever its α.", "Here k is in the reciprocal vectors of the cell that is given.", "The remaining notes are on the crystal's structure and ground state.", "r²SCAN+rVV10 puts Cu's and Ag's filled d levels too high, so such a compound's gap is typically 0.6 to 1.1 eV too narrow, and can close."], "caution": "Some of these results are doubtful; see the notes after them.", "structure": {"cell": {"a": 6.339, "b": 6.43, "c": 6.42, "alpha": 112.78, "beta": 114.26, "gamma": 101.07}, "sites": [["Ag", "1a", 0, 0, 0], ["Ag", "1a", 0.3669, 0.3692, 0.9712], ["Ba", "1a", 0.1791, 0.6934, 0.476], ["Si", "1a", 0.6983, 0.1868, 0.4789], ["Se", "1a", 0.3526, 0.8413, 0.1019], ["Se", "1a", 0.6511, 0.5294, 0.4799], ["Se", "1a", 0.7193, 0.2191, 0.8541], ["S", "1a", 0.0312, 0.1668, 0.4844]], "relaxed_in": "r²SCAN+rVV10", "starting_structure": "a calculated one from the Open Quantum Materials Database"}, "values": {"electron_frohlich_coupling": 0.967, "electron_polaron_binding_meV": 19, "electron_polaron_mass_m_e": 0.28, "hole_frohlich_coupling": 1.23, "hole_polaron_binding_meV": 24, "hole_polaron_mass_m_e": 0.48, "mean_longitudinal_polar_phonon_meV": 19}, "ground_state": {"method": "r²SCAN+rVV10", "program": "dft", "energy_above_hull_meV_per_atom": 8, "magnetic_order": "none"}, "notes_on_the_results": {"notes": ["ε∞ is 6.39 and ε₀ is 11.6, and 1/ε∞ − 1/ε₀, as a mean over directions, is 0.0697. The longitudinal polar modes that screen most lie between 10 and 53 meV. One mean stands for them only roughly.", "Electrons, at Γ: the conductivity mass is 0.23, and α uses ⟨√m⟩² = 0.24. Summed over the polar modes, α is 0.97, and with a mean phonon of 19 meV the length √(ħ/2mω) is 29.1 Å. The polaron is bound by 18.6 meV, and its mass is 0.28.", "Holes, at the zone-boundary point k = (0.5, 0.5, −0.5): the conductivity mass is 0.38, and α uses ⟨√m⟩² = 0.39. Summed over the polar modes, α is 1.23, and with a mean phonon of 19 meV the length √(ħ/2mω) is 22.7 Å. The polaron is bound by 23.8 meV, and its mass is 0.48.", "With so narrow a calculated gap, ε∞ and a light band's mass can be far off, and the polarons' values with them."]}, "run_times": {"this_property": ["r²SCAN+rVV10 finite-difference Γ-point phonons with their ground state (8 atoms, 5×5×5 k-mesh): 3.8 min on 16 vCPUs (AMD EPYC).", "r²SCAN DFPT permittivity and Born charges with their ground state (8 atoms, 5×5×5 k-mesh, further k-points of its own for the field's response): 51 s on 16 vCPUs (AMD EPYC).", "r²SCAN+rVV10 single point with band energies, 2 runs (8 atoms, 5×5×5 k-mesh, bands at 189 k-points): 17 to 20 s each on 16 vCPUs (AMD EPYC).", "Together these used 85 vCPU-minutes."]}}